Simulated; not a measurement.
{"formula": "BaCuAlP2", "space_group": "Cmme", "property": "orbital make-up of the electronic states", "method": {"name": "r²SCAN, with Löwdin's projections of the states", "program": "our DFT code", "known_error": "In our tests on 61 crystals, our DFT code and VASP agreed within 0.05 eV on a centre and 1 point on a share nine times in ten, but another choice of orbitals often changes a share by 10 to 60% of itself, and typically moves a centre by 0.1 eV, or by 0.3 for an early metal's d and 0.7 for a metal's p."}, "notes": ["Our DFT code projects the states on free atoms' orbitals, made orthogonal by Löwdin's method, and our own script averages over energy, so counts and shares are approximate.", "A shell's centre is the mean energy of the middle 80% of its filled states, over all its element's atoms, and its marks are the means around their 10% and 90% points. Its count includes its share of the bonds, so a formally empty shell has one too.", "Energies are from the valence-band top, and states are counted down to −12 eV, or −17 for Ba 5p, Al 3p and P 3p. A shell may have gaps between its marks, so its centre is a mean and needn't be a level. Weight in a distant band can pull a mark far out, and the centre too.", "The shares of the highest filled and the lowest empty state are means over any states that are degenerate with them. Those within 0.3 eV can differ, since a flatter band nearby can outweigh that state.", "The rest of the states lies in shells that aren't named, such as most elements' outer s, or in no orbital, as between the atoms. Most metals' empty p shells aren't projected on, so their neighbours' counts and shares take in part of that weight.", "The empty d shell of Ba is projected on for the shares, and not for the counts.", "The d shell of Ba is wide enough to take in part of the neighbours' states, so its weight in the filled states can be too high.", "These states are calculated without spin–orbit coupling, which would split Ba 5p."], "caution": "The crystal's structure or ground state is in some doubt; see the notes after the results.", "values": {"filled_shells": {"Ba 5p": {"electrons_per_atom": 6.0, "centre_eV": -13.86, "lower_mark_eV": -14.1, "upper_mark_eV": -13.2}, "Cu 3d": {"electrons_per_atom": 9.8, "centre_eV": -2.29, "lower_mark_eV": -3.5, "upper_mark_eV": -1.2}, "Al 3p": {"electrons_per_atom": 1.9, "centre_eV": null, "lower_mark_eV": null, "upper_mark_eV": -1.6}, "P 3p": {"electrons_per_atom": 4.4, "centre_eV": -2.64, "lower_mark_eV": -5.0, "upper_mark_eV": -0.7}}, "shares_within_0.3_eV_of_the_valence_band_top_percent": {"P 3p": 54, "Cu 3d": 30, "Ba 5d": 4, "Al 3p": 1, "the rest": 11}, "shares_within_0.3_eV_of_the_conduction_band_bottom_percent": {"Ba 5d": 54, "Al 3p": 12, "P 3p": 7, "Cu 3d": 1, "the rest": 25}, "shares_of_the_highest_filled_state_percent": {"P 3p": 67, "Cu 3d": 23, "Ba 5d": 3, "the rest": 7}, "shares_of_the_lowest_empty_state_percent": {"Ba 5d": 53, "Al 3p": 13, "P 3p": 7, "the rest": 27}}, "structure": {"cell": {"a": 5.876, "b": 12.978, "c": 5.875}, "sites": [["Ba", "4g", 0, 0.25, 0.2488], ["Cu", "4c", 0, 0, 0], ["Al", "4b", 0.25, 0, 0.5], ["P", "8m", 0, 0.1091, 0.7159]], "relaxed_in": "r²SCAN", "starting_structure": "a calculated one from the Alexandria database"}, "ground_state": {"method": "r²SCAN", "program": "our DFT code", "energy_above_hull_meV_per_atom": 99, "magnetic_order": "none"}, "notes_on_the_results": {"notes": ["Part of Al 3p lies far down, among the s bands, which pull its lower mark down to −11.0 eV, and can pull its centre too, which comes out at −5.71 eV, so neither is given as a value.", "The highest energy at which Ba 5p holds most of the states is −13.55 eV, and the next band begins 1.55 eV above that.", "The remaining notes are on the crystal's structure and ground state.", "The crystal lies 99 meV per atom above another structure of this formula, one from our own calculations in space group P2.", "In r²SCAN, a gap as narrow as this crystal's is often half the real one, or less."]}, "run_times": {"this_property": ["Our DFT code, r²SCAN single point with density of states, 2 runs (10 atoms, 180 k-points, 1,210-point k-mesh for the density of states): 21 to 23 s each on 16 vCPUs (AMD EPYC).", "Of these, the runs added for the analysis of the shells (methods run: r²SCAN) used 5.6 vCPU-minutes.", "Of these, the runs added for the analysis of the band edges (methods run: r²SCAN) used 6.1 vCPU-minutes.", "A calculation may also rest on runs that weren't added for it."]}}